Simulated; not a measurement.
{"formula": "Ba2MgSe3", "space_group": "Pnma", "property": "electric field gradients and quadrupole couplings", "method": {"name": "r²SCAN+rVV10", "program": "dft", "known_error": "In our tests on 74 crystals, 83 quadrupole couplings of various elements lay typically 10% from the measured ones, and within 25% four times in five, though small ones can be far off."}, "notes": ["The gradients are for atoms at rest. Vzz is the tensor's principal value of largest size. A coupling is the size of eQVzz/h, for the isotope's tabulated quadrupole moment Q (Stone, IAEA, INDC(NDS)-0833, 2021). A site's number counts its element's sites in the structure's order.", "The remaining notes are on the crystal's structure and ground state.", "The gap in r²SCAN+rVV10 is typically 20 to 30% too narrow, by our tests."], "caution": "Some of these results are doubtful; see the notes after them.", "structure": {"cell": {"a": 9.201, "b": 4.477, "c": 17.824}, "sites": [["Ba", "4c", 0.08, 0.25, 0.2137], ["Ba", "4c", 0.2363, 0.25, 0.9563], ["Mg", "4c", 0.1247, 0.25, 0.6319], ["Se", "4c", 0.0066, 0.25, 0.4018], ["Se", "4c", 0.1822, 0.25, 0.7728], ["Se", "4c", 0.3762, 0.25, 0.5723]], "relaxed_in": "r²SCAN+rVV10", "starting_structure": "a calculated one from the Alexandria database"}, "values": {"sites": {"Ba1": {"Vzz_1e21_V_per_m2": -4.96, "asymmetry": 0.2, "isotope": "137Ba", "quadrupole_coupling_size_MHz": 28.3, "highest_NQR_line_MHz": 14.2}, "Ba2": {"Vzz_1e21_V_per_m2": -5.18, "asymmetry": 0.31, "isotope": "137Ba", "quadrupole_coupling_size_MHz": 29.6, "highest_NQR_line_MHz": 15.0}, "Mg": {"Vzz_1e21_V_per_m2": 0.24, "asymmetry": 0.83, "Vzz_axis": "at 67° to its shortest bond (to Se)", "isotope": "25Mg", "quadrupole_coupling_size_MHz": 1.14, "highest_NQR_line_MHz": 0.311}, "Se1": {"Vzz_1e21_V_per_m2": 8.23, "asymmetry": 0.81}, "Se2": {"Vzz_1e21_V_per_m2": 5.65, "asymmetry": 0.38}, "Se3": {"Vzz_1e21_V_per_m2": 4.66, "asymmetry": 0.06}}}, "ground_state": {"method": "r²SCAN+rVV10", "program": "dft", "energy_above_hull_meV_per_atom": 0, "magnetic_order": "none"}, "notes_on_the_results": {"notes": ["Where the asymmetry is near 1, Vzz's sign and axis say little."]}, "run_times": {"this_property": ["r²SCAN+rVV10 single point with electric field gradients (24 atoms, 56 k-points): 28 s on 16 vCPUs (AMD EPYC)."]}}